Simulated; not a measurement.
{"material": "Ag(001) on Ta₂Si(101) (CuAl₂ structure)", "family": "metal films on silicides and a germanide", "design": {"metal": "Ag(001)", "substrate": "Ta2Si(101)"}, "interface": "Ag(001) on Ta₂Si(101) (CuAl₂ structure)", "metal_structure": "fcc", "model": "A clean film on a clean face, at 0 K. It is strained to a common cell with at least six of its atoms to a layer, and never to a smaller one or a multiple of that, even where the two lattices match, so it usually meets the face at many different sites. The work of adhesion is the work to part them, or twice the metal's surface energy if that is less. The contact angle follows from it by the Young–Dupré equation.", "method": "r²SCAN+rVV10 with PAW at 450 eV, in the DFT code. The learned potential PET-MAD searched for the face's reconstruction and the film's placing, and DFT relaxed the lowest that it found, with the ceramic's lower half held and the film's outer layers rigid. There is no dipole correction. Each material's crystal and surface energy, and an insulator's band edges, were calculated once beforehand, and aren't among this design's timed runs.", "check_against_measurements": {"summary": "No measurement of wetting was found for these crystals, so the values are unchecked. On insulating oxides and halides, the same method's changes were 0.73 J/m² off, against 0.84 for predicting none.", "properties": {}}, "work_of_adhesion_J_per_m2": 2.49, "work_to_part_J_per_m2": 2.49, "work_to_part_before_sides_relax_J_per_m2": 2.98, "work_to_part_by_PET_MAD_J_per_m2": 2.15, "given_back_as_sides_relax_J_per_m2": {"film": 0.39, "ceramic": 0.1}, "contact_angle_degrees": 23, "metal_surface_energy_J_per_m2": 1.29, "ceramic_surface_energy_mean_of_both_faces_J_per_m2": 3.06, "first_layer_above_highest_ceramic_atom_angstrom": 2.01, "first_layer_to_nearest_ceramic_atom": {"Ag–Ta": {"least_angstrom": 2.67, "mean_angstrom": 2.9, "film_atoms": 12, "film_atoms_near_the_least": 10, "near_means_within_angstrom": 0.35}, "Ag–Si": {"least_angstrom": 2.46, "mean_angstrom": 2.9, "film_atoms": 12, "film_atoms_near_the_least": 7, "near_means_within_angstrom": 0.35}}, "in_the_top_angstrom_of_a_cell_of_the_bare_face": "1 Si and 2 Ta", "area_angstrom2": 97.9, "film_principal_strains": [0.0065, -0.0241], "angle_as_laid_between_film_shortest_in_plane_bond_and_face_shortest_repeat_degrees": 8.2, "k_mesh": [3, 2, 1], "crystals": ["Ta₂Si is indexed in I4/mcm, with a = 6.153 Å, c = 5.041 Å, as DFT relaxed it. It started from the Materials Project's entry mp-2783, which PET-MAD relaxed first."], "structure_relaxed_by_PET_MAD": {"cell_angstrom": [[-6.291, 4.867, 0.0], [-7.53, -9.734, 0.0], [0.0, 0.0, 29.662]], "elements": ["Ta", "Ta", "Ta", "Ta", "Si", "Si", "Si", "Si", "Ta", "Ta", "Ta", "Ta", "Ta", "Ta", "Ta", "Ta", "Si", "Si", "Si", "Si", "Ta", "Ta", "Ta", "Ta", "Ta", "Ta", "Ta", "Ta", "Si", "Si", "Si", "Si", "Ta", "Ta", "Ta", "Ta", "Ta", "Ta", "Ta", "Ta", "Si", "Si", "Si", "Si", "Ta", "Ta", "Ta", "Ta", "Ta", "Ta", "Ta", "Ta", "Si", "Si", "Si", "Si", "Ta", "Ta", "Ta", "Ta", "Ta", "Ta", "Ta", "Ta", "Si", "Si", "Si", "Si", "Ta", "Ta", "Ta", "Ta", "Ag", "Ag", "Ag", "Ag", "Ag", "Ag", "Ag", "Ag", "Ag", "Ag", "Ag", "Ag", "Ag", "Ag", "Ag", "Ag", "Ag", "Ag", "Ag", "Ag", "Ag", "Ag", "Ag", "Ag", "Ag", "Ag", "Ag", "Ag", "Ag", "Ag", "Ag", "Ag", "Ag", "Ag", "Ag", "Ag", "Ag", "Ag", "Ag", "Ag", "Ag", "Ag", "Ag", "Ag", "Ag", "Ag", "Ag", "Ag"], "positions_angstrom": [[-9.538, -1.682, 5.583], [-4.51, -1.682, 5.583], [-5.773, 3.185, 5.583], [-8.275, -6.549, 5.583], [-6.971, -2.41, 5.5], [-1.943, -2.41, 5.5], [-3.206, 2.457, 5.5], [-5.708, -7.277, 5.5], [-5.642, -4.656, 6.112], [-6.906, 0.211, 6.112], [-1.877, 0.211, 6.112], [-10.67, -4.656, 6.112], [-8.235, -4.028, 7.254], [-3.206, -4.028, 7.254], [-4.47, 0.839, 7.254], [-6.971, -8.894, 7.254], [-8.155, -1.423, 7.668], [-3.127, -1.423, 7.668], [-11.92, -6.29, 7.668], [-6.892, -6.29, 7.668], [-5.668, -2.113, 7.96], [-6.931, 2.754, 7.96], [-9.432, -6.98, 7.96], [-10.696, -2.113, 7.96], [-5.676, -4.627, 9.278], [-6.939, 0.24, 9.278], [-1.911, 0.24, 9.278], [-10.704, -4.627, 9.278], [-9.458, -0.462, 9.57], [-4.43, -0.462, 9.57], [-13.223, -5.329, 9.57], [-8.195, -5.329, 9.57], [-8.165, -2.733, 9.935], [-3.137, -2.733, 9.935], [-4.4, 2.134, 9.935], [-6.902, -7.6, 9.935], [-5.723, -2.108, 11.158], [-6.989, 2.756, 11.19], [-9.493, -6.992, 11.193], [-10.758, -2.128, 11.175], [-4.402, -4.376, 11.544], [-5.659, 0.509, 11.552], [-8.165, -9.245, 11.584], [-9.44, -4.393, 11.568], [-8.176, -0.214, 11.888], [-3.155, -0.221, 11.9], [-11.959, -5.106, 11.911], [-6.925, -5.099, 11.889], [-8.176, -2.71, 13.117], [-3.142, -2.711, 13.157], [-4.399, 2.152, 13.202], [-6.895, -7.577, 13.179], [-5.682, -3.406, 13.414], [-6.932, 1.445, 13.469], [-1.905, 1.427, 13.494], [-10.7, -3.431, 13.478], [-5.538, -0.791, 13.811], [-6.85, 4.045, 13.9], [-9.36, -5.692, 13.893], [-10.639, -0.807, 13.82], [-8.213, -0.197, 15.026], [-3.132, -0.199, 15.19], [-11.93, -5.007, 15.145], [-6.939, -4.976, 15.059], [-6.785, -2.343, 15.436], [-8.188, 2.334, 15.57], [-10.648, -7.326, 15.585], [-11.836, -2.348, 15.575], [-4.382, -3.391, 15.617], [-5.614, 1.457, 15.691], [-8.027, -8.0, 15.64], [-9.269, -3.038, 15.623], [-7.109, 0.02, 17.783], [-9.729, 2.608, 17.911], [-9.869, -0.449, 17.622], [-9.653, -3.201, 18.262], [-13.022, 1.923, 17.862], [-12.715, -0.902, 17.825], [-12.408, -3.733, 17.883], [-11.799, -6.545, 17.909], [-15.445, -0.776, 17.05], [-15.507, -3.672, 18.057], [-6.74, 3.915, 16.932], [-10.608, 5.201, 17.945], [-5.866, 1.692, 19.88], [-8.911, 4.129, 20.065], [-8.594, 1.243, 20.03], [-8.289, -1.544, 19.996], [-11.777, 3.656, 19.975], [-11.358, 0.864, 19.863], [-11.215, -1.925, 20.079], [-10.835, -4.871, 20.066], [-14.21, 0.403, 20.012], [-14.007, -2.386, 19.987], [-13.681, -5.253, 19.901], [-16.873, -2.78, 20.175], [-7.066, 0.045, 22.125], [-10.212, 2.478, 22.125], [-9.894, -0.361, 22.125], [-9.576, -3.2, 22.125], [-13.04, 2.073, 22.125], [-12.722, -0.766, 22.125], [-12.404, -3.605, 22.125], [-12.086, -6.444, 22.125], [-15.55, -1.172, 22.125], [-15.232, -4.011, 22.125], [-7.384, 2.884, 22.125], [-10.53, 5.317, 22.125], [-5.811, 1.667, 24.162], [-8.957, 4.101, 24.162], [-8.639, 1.262, 24.162], [-8.321, -1.577, 24.162], [-11.785, 3.695, 24.162], [-11.467, 0.856, 24.162], [-11.149, -1.983, 24.162], [-10.831, -4.822, 24.162], [-14.295, 0.451, 24.162], [-13.977, -2.388, 24.162], [-13.659, -5.227, 24.162], [-16.804, -2.794, 24.162]]}, "structure_relaxed_by_DFT": {"cell_angstrom": [[-6.291, 4.867, 0.0], [-7.53, -9.734, 0.0], [0.0, 0.0, 29.662]], "elements": ["Ta", "Ta", "Ta", "Ta", "Si", "Si", "Si", "Si", "Ta", "Ta", "Ta", "Ta", "Ta", "Ta", "Ta", "Ta", "Si", "Si", "Si", "Si", "Ta", "Ta", "Ta", "Ta", "Ta", "Ta", "Ta", "Ta", "Si", "Si", "Si", "Si", "Ta", "Ta", "Ta", "Ta", "Ta", "Ta", "Ta", "Ta", "Si", "Si", "Si", "Si", "Ta", "Ta", "Ta", "Ta", "Ta", "Ta", "Ta", "Ta", "Si", "Si", "Si", "Si", "Ta", "Ta", "Ta", "Ta", "Ta", "Ta", "Ta", "Ta", "Si", "Si", "Si", "Si", "Ta", "Ta", "Ta", "Ta", "Ag", "Ag", "Ag", "Ag", "Ag", "Ag", "Ag", "Ag", "Ag", "Ag", "Ag", "Ag", "Ag", "Ag", "Ag", "Ag", "Ag", "Ag", "Ag", "Ag", "Ag", "Ag", "Ag", "Ag", "Ag", "Ag", "Ag", "Ag", "Ag", "Ag", "Ag", "Ag", "Ag", "Ag", "Ag", "Ag", "Ag", "Ag", "Ag", "Ag", "Ag", "Ag", "Ag", "Ag", "Ag", "Ag", "Ag", "Ag"], "positions_angstrom": [[-9.538, -1.682, 5.583], [-4.51, -1.682, 5.583], [-5.773, 3.185, 5.583], [-8.275, -6.549, 5.583], [-6.971, -2.41, 5.5], [-1.943, -2.41, 5.5], [-3.206, 2.457, 5.5], [-5.708, -7.277, 5.5], [-5.642, -4.656, 6.112], [-6.906, 0.211, 6.112], [-1.877, 0.211, 6.112], [-10.67, -4.656, 6.112], [-8.235, -4.028, 7.254], [-3.206, -4.028, 7.254], [-4.47, 0.839, 7.254], [-6.971, -8.894, 7.254], [-8.155, -1.423, 7.668], [-3.127, -1.423, 7.668], [-11.92, -6.29, 7.668], [-6.892, -6.29, 7.668], [-5.668, -2.113, 7.96], [-6.931, 2.754, 7.96], [-9.432, -6.98, 7.96], [-10.696, -2.113, 7.96], [-5.676, -4.627, 9.278], [-6.939, 0.24, 9.278], [-1.911, 0.24, 9.278], [-10.704, -4.627, 9.278], [-9.458, -0.462, 9.57], [-4.43, -0.462, 9.57], [-13.223, -5.329, 9.57], [-8.195, -5.329, 9.57], [-8.165, -2.733, 9.935], [-3.137, -2.733, 9.935], [-4.4, 2.134, 9.935], [-6.902, -7.6, 9.935], [-5.697, -2.094, 11.188], [-6.967, 2.772, 11.207], [-9.469, -6.978, 11.204], [-10.729, -2.117, 11.196], [-4.412, -4.367, 11.549], [-5.666, 0.525, 11.552], [-8.174, -9.232, 11.578], [-9.447, -4.386, 11.567], [-8.184, -0.185, 11.864], [-3.162, -0.184, 11.881], [-11.964, -5.081, 11.878], [-6.932, -5.076, 11.869], [-8.21, -2.711, 13.118], [-3.181, -2.71, 13.171], [-4.436, 2.156, 13.234], [-6.917, -7.588, 13.188], [-5.716, -3.389, 13.44], [-6.971, 1.469, 13.482], [-1.941, 1.464, 13.508], [-10.726, -3.41, 13.496], [-5.586, -0.768, 13.792], [-6.898, 4.068, 13.871], [-9.399, -5.669, 13.878], [-10.671, -0.791, 13.82], [-8.256, -0.158, 15.04], [-3.158, -0.171, 15.158], [-11.957, -4.993, 15.132], [-6.976, -4.947, 15.075], [-6.836, -2.3, 15.432], [-8.205, 2.365, 15.553], [-10.684, -7.325, 15.605], [-11.892, -2.329, 15.572], [-4.417, -3.327, 15.621], [-5.648, 1.447, 15.675], [-8.06, -7.992, 15.623], [-9.315, -3.001, 15.62], [-7.183, 0.014, 17.777], [-9.45, 2.611, 17.804], [-9.952, -0.492, 17.55], [-9.658, -3.24, 18.26], [-13.109, 1.839, 17.78], [-12.818, -0.966, 17.778], [-12.383, -3.768, 17.792], [-11.842, -6.575, 17.824], [-15.542, -0.753, 16.951], [-15.592, -3.686, 17.977], [-6.789, 3.94, 16.877], [-10.666, 5.1, 17.855], [-5.872, 1.648, 19.8], [-8.944, 4.127, 19.999], [-8.616, 1.227, 19.979], [-8.308, -1.563, 19.923], [-11.799, 3.605, 19.869], [-11.364, 0.858, 19.723], [-11.25, -1.932, 19.982], [-10.886, -4.899, 19.979], [-14.218, 0.362, 19.95], [-14.034, -2.445, 19.891], [-13.716, -5.294, 19.784], [-16.908, -2.788, 20.078], [-7.084, 0.032, 21.996], [-10.23, 2.466, 21.996], [-9.912, -0.373, 21.996], [-9.594, -3.212, 21.996], [-13.058, 2.06, 21.996], [-12.74, -0.779, 21.996], [-12.422, -3.618, 21.996], [-12.104, -6.457, 21.996], [-15.568, -1.185, 21.996], [-15.25, -4.024, 21.996], [-7.402, 2.871, 21.996], [-10.548, 5.305, 21.996], [-5.829, 1.654, 24.033], [-8.975, 4.088, 24.033], [-8.657, 1.249, 24.033], [-8.339, -1.59, 24.033], [-11.803, 3.682, 24.033], [-11.485, 0.843, 24.033], [-11.167, -1.996, 24.033], [-10.849, -4.835, 24.033], [-14.313, 0.438, 24.033], [-13.995, -2.401, 24.033], [-13.677, -5.24, 24.033], [-16.823, -2.807, 24.033]]}, "run_times": ["search of a film's placings with PET-MAD (120 atoms): 89 s on 16 vCPUs (AMD EPYC).", "r²SCAN+rVV10 relaxation of a slab, 5 runs (48 to 120 atoms): 107 to 963 s each on 16 vCPUs (AMD EPYC, Intel Xeon)."]}